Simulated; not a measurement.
{"formula": "MnFe6Co5", "space_group": "Cmmm", "property": "Bader charges", "method": {"name": "r²SCAN, with Bader's analysis of the density", "program": "our DFT code", "known_error": "In our tests on over 100 crystals, our DFT code's and VASP's mean charges of an element differed by 0.01 e in the median, and by about 0.3 e at most, in perchlorates, where our DFT code's match a calculation with all the electrons."}, "notes": ["Sites are numbered by element in the order of the structure's list, and are given only where an element's atoms differ by 0.05 e or more.", "A Bader charge is not an oxidation state: in a salt it's usually smaller, and in an alloy it also counts how the atoms share the space.", "Our own script averages the atoms' charges, and gives any maximum of the density on a bond between two like atoms of a non-metal or metalloid to those atoms.", "Electrons between the atoms, as in an electride, count as an atom's unless the density has a maximum there.", "The remaining notes are on the crystal's structure and ground state.", "r²SCAN puts the magnetic metals Cr, Fe and Co too low in energy beside many of their compounds, so one that has been made can seem unstable, most of all where that element is among its competing phases.", "r²SCAN can give a metal moments that are too large, or that the real one lacks, and can choose the wrong order."], "structure": {"cell": {"a": 4.027, "b": 12.09, "c": 5.694}, "sites": [["Mn", "2a", 0, 0, 0], ["Fe", "4l", 0, 0.5, 0.2558], ["Fe", "8n", 0, 0.169, 0.2528], ["Co", "2d", 0, 0, 0.5], ["Co", "4i", 0, 0.3345, 0], ["Co", "4j", 0, 0.3331, 0.5]], "relaxed_in": "r²SCAN", "starting_structure": "a calculated one from the Alexandria database"}, "values": {"mean_charges_e": {"Mn": 0.22, "Fe": 0.19, "Co": -0.27}, "charges_of_unlike_sites_e": {"Fe1": 0.15, "Fe2": 0.21}, "mean_basin_volumes_Å3": {"Mn": 11.3, "Fe": 11.2, "Co": 12.0}}, "ground_state": {"method": "r²SCAN", "program": "our DFT code", "energy_above_hull_meV_per_atom": 62, "magnetic_order": "ferromagnetic"}, "run_times": {"this_property": ["Our DFT code, r²SCAN single point with Bader charges (12 atoms, 576 k-points, spin-polarised): 60 s on 16 vCPUs (AMD EPYC)."]}}